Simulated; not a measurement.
{"series": "Core levels after adsorption of Si(OEt)4 on metals with adsorbed O", "what_changes": "the metal, with its usual cover of O", "about": "These values are gathered from the members' own records, and the series may have further members that aren't given here. A pair of members is compared in the methods that have both. The methods disagree on it if two put it in opposite orders, each by more than any stated margin, and it's otherwise too close to tell if one is within that margin. Signs are counted likewise. A percentage is null where the mean size is within the margin. Agreement between methods doesn't show that they're right.", "quantities": [{"quantity": "Si 2p3/2 binding energy from the Fermi level, in eV", "methods_and_checks": ["Plane-wave PAW DFT in VASP 6.6.1, as the difference of total energies with and without a core hole, corrected on a surface for the hole's periodic images. Each functional takes the same structure, which r²SCAN+rVV10 in our DFT code relaxed, mostly from a learned potential's proposal. Each element's binding energies are tied to one measured line, so the functionals' agreement on their size shows little, and it's their changes between members that test them. The runs have a frozen core, and on our test molecules r²SCAN's 2p shifts of Al, Si, P and S were on average 6 to 7% larger than all-electron PySCF's, by up to 0.6 eV, and some metals' were off by as large a share or more. A small shift whose initial- and final-state parts nearly cancel can be off by a larger one. A member with unlike atoms of an element gives the sort that its note names. Unless the quantity names an element, that atom can be of another element from one member to the next, as the one that binds comes first. Outside metals each face has its own zero, its vacuum level, so a change of binding energy between faces includes that of their potentials, and spectra wouldn't show it as it stands. Members can differ in their site and coverage, and their own records have the known errors."], "members": [{"member": "Mo(110), with half a layer of O in threefold hollows (2×1)", "note": "2p3/2 of Si in Si(OEt)4, bonded to 4 O; its sort is unchecked against measurements", "r²SCAN": 103.01, "RPBE": 102.89, "PBEsol": 102.76}, {"member": "Ru(0001), with a quarter layer of O in hcp hollows (2×2)", "note": "2p3/2 of Si in Si(OEt)4, bonded to 4 O; its own record has a doubt; its sort is unchecked against measurements. With a hole in every cell the work function is under 2 eV, so the species probably draws too many electrons.", "r²SCAN": 102.89, "RPBE": 102.76, "PBEsol": 102.61}], "agreement": {"margin": 0.1, "all methods": {"on_each_member's_sign": {"agree": 2, "disagree": 0}, "on_each_pair's_order": {"agree": 1, "disagree": 0}}, "RPBE against r²SCAN": {"on_each_member's_sign": {"agree": 2, "disagree": 0}, "on_each_pair's_order": {"agree": 1, "disagree": 0}, "mean_difference": -0.125, "mean_absolute_difference_as_percent_of_the_mean_size": 0.1, "mean_absolute_difference_in_changes_between_members_as_percent_of_their_mean_size": 8.3}, "PBEsol against r²SCAN": {"on_each_member's_sign": {"agree": 2, "disagree": 0}, "on_each_pair's_order": {"agree": 1, "disagree": 0}, "mean_difference": -0.265, "mean_absolute_difference_as_percent_of_the_mean_size": 0.3, "mean_absolute_difference_in_changes_between_members_as_percent_of_their_mean_size": 25.0}}}, {"quantity": "shift from free Si(OEt)4's Si bonded to 4 O, in eV", "methods_and_checks": ["Plane-wave PAW DFT in VASP 6.6.1, as the difference of total energies with and without a core hole, corrected on a surface for the hole's periodic images. Each functional takes the same structure, which r²SCAN+rVV10 in our DFT code relaxed, mostly from a learned potential's proposal. Each element's binding energies are tied to one measured line, so the functionals' agreement on their size shows little, and it's their changes between members that test them. The runs have a frozen core, and on our test molecules r²SCAN's 2p shifts of Al, Si, P and S were on average 6 to 7% larger than all-electron PySCF's, by up to 0.6 eV, and some metals' were off by as large a share or more. A small shift whose initial- and final-state parts nearly cancel can be off by a larger one. A member with unlike atoms of an element gives the sort that its note names. Unless the quantity names an element, that atom can be of another element from one member to the next, as the one that binds comes first. Outside metals each face has its own zero, its vacuum level, so a change of binding energy between faces includes that of their potentials, and spectra wouldn't show it as it stands. Members can differ in their site and coverage, and their own records have the known errors."], "members": [{"member": "Mo(110), with half a layer of O in threefold hollows (2×1)", "note": "2p3/2 of Si in Si(OEt)4, bonded to 4 O; counted from free Si(OEt)4's Si bonded to 4 O; its sort is unchecked against measurements", "r²SCAN": 0.61, "RPBE": 0.48, "PBEsol": 0.56}, {"member": "Ru(0001), with a quarter layer of O in hcp hollows (2×2)", "note": "2p3/2 of Si in Si(OEt)4, bonded to 4 O; counted from free Si(OEt)4's Si bonded to 4 O; its own record has a doubt; its sort is unchecked against measurements. With a hole in every cell the work function is under 2 eV, so the species probably draws too many electrons.", "r²SCAN": 0.6, "RPBE": 0.47, "PBEsol": 0.56}], "agreement": {"margin": 0.1, "all methods": {"on_each_member's_sign": {"agree": 2, "disagree": 0}, "on_each_pair's_order": {"agree": 0, "disagree": 0, "too_close_to_tell": 1}}, "RPBE against r²SCAN": {"on_each_member's_sign": {"agree": 2, "disagree": 0}, "on_each_pair's_order": {"agree": 0, "disagree": 0, "too_close_to_tell": 1}, "mean_difference": -0.13, "mean_absolute_difference_as_percent_of_the_mean_size": 21.5, "mean_absolute_difference_in_changes_between_members_as_percent_of_their_mean_size": null}, "PBEsol against r²SCAN": {"on_each_member's_sign": {"agree": 2, "disagree": 0}, "on_each_pair's_order": {"agree": 0, "disagree": 0, "too_close_to_tell": 1}, "mean_difference": -0.045, "mean_absolute_difference_as_percent_of_the_mean_size": 7.4, "mean_absolute_difference_in_changes_between_members_as_percent_of_their_mean_size": null}}}, {"quantity": "O 1s binding energy from the Fermi level, in eV", "methods_and_checks": ["Plane-wave PAW DFT in VASP 6.6.1, as the difference of total energies with and without a core hole, corrected on a surface for the hole's periodic images. Each functional takes the same structure, which r²SCAN+rVV10 in our DFT code relaxed, mostly from a learned potential's proposal. Each element's binding energies are tied to one measured line, so the functionals' agreement on their size shows little, and it's their changes between members that test them. The runs have a frozen core, and on our test molecules r²SCAN's 2p shifts of Al, Si, P and S were on average 6 to 7% larger than all-electron PySCF's, by up to 0.6 eV, and some metals' were off by as large a share or more. A small shift whose initial- and final-state parts nearly cancel can be off by a larger one. A member with unlike atoms of an element gives the sort that its note names. Unless the quantity names an element, that atom can be of another element from one member to the next, as the one that binds comes first. Outside metals each face has its own zero, its vacuum level, so a change of binding energy between faces includes that of their potentials, and spectra wouldn't show it as it stands. Members can differ in their site and coverage, and their own records have the known errors."], "members": [{"member": "Mo(110), with half a layer of O in threefold hollows (2×1)", "note": "1s of O in Si(OEt)4, bonded to C and Si, and to Mo of the surface; its sort is unchecked against measurements", "r²SCAN": 532.77, "RPBE": 532.69, "PBEsol": 532.78}, {"member": "Ru(0001), with a quarter layer of O in hcp hollows (2×2)", "note": "1s of O in Si(OEt)4, bonded to C and Si, and to Ru of the surface; its sort is unchecked against measurements", "r²SCAN": 532.43, "RPBE": 532.38, "PBEsol": 532.45}], "agreement": {"margin": 0.1, "all methods": {"on_each_member's_sign": {"agree": 2, "disagree": 0}, "on_each_pair's_order": {"agree": 1, "disagree": 0}}, "RPBE against r²SCAN": {"on_each_member's_sign": {"agree": 2, "disagree": 0}, "on_each_pair's_order": {"agree": 1, "disagree": 0}, "mean_difference": -0.065, "mean_absolute_difference_as_percent_of_the_mean_size": 0.0, "mean_absolute_difference_in_changes_between_members_as_percent_of_their_mean_size": 8.8}, "PBEsol against r²SCAN": {"on_each_member's_sign": {"agree": 2, "disagree": 0}, "on_each_pair's_order": {"agree": 1, "disagree": 0}, "mean_difference": 0.015, "mean_absolute_difference_as_percent_of_the_mean_size": 0.0, "mean_absolute_difference_in_changes_between_members_as_percent_of_their_mean_size": 2.9}}}, {"quantity": "shift from free Si(OEt)4's O bonded to C and Si, in eV", "methods_and_checks": ["Plane-wave PAW DFT in VASP 6.6.1, as the difference of total energies with and without a core hole, corrected on a surface for the hole's periodic images. Each functional takes the same structure, which r²SCAN+rVV10 in our DFT code relaxed, mostly from a learned potential's proposal. Each element's binding energies are tied to one measured line, so the functionals' agreement on their size shows little, and it's their changes between members that test them. The runs have a frozen core, and on our test molecules r²SCAN's 2p shifts of Al, Si, P and S were on average 6 to 7% larger than all-electron PySCF's, by up to 0.6 eV, and some metals' were off by as large a share or more. A small shift whose initial- and final-state parts nearly cancel can be off by a larger one. A member with unlike atoms of an element gives the sort that its note names. Unless the quantity names an element, that atom can be of another element from one member to the next, as the one that binds comes first. Outside metals each face has its own zero, its vacuum level, so a change of binding energy between faces includes that of their potentials, and spectra wouldn't show it as it stands. Members can differ in their site and coverage, and their own records have the known errors."], "members": [{"member": "Mo(110), with half a layer of O in threefold hollows (2×1)", "note": "1s of O in Si(OEt)4, bonded to C and Si, and to Mo of the surface; counted from free Si(OEt)4's O bonded to C and Si; its sort is unchecked against measurements", "r²SCAN": 0.31, "RPBE": 0.16, "PBEsol": 0.27}, {"member": "Ru(0001), with a quarter layer of O in hcp hollows (2×2)", "note": "1s of O in Si(OEt)4, bonded to C and Si, and to Ru of the surface; counted from free Si(OEt)4's O bonded to C and Si; its sort is unchecked against measurements", "r²SCAN": 0.09, "RPBE": -0.03, "PBEsol": 0.09}], "agreement": {"margin": 0.1, "all methods": {"on_each_member's_sign": {"agree": 1, "disagree": 0, "too_close_to_tell": 1}, "on_each_pair's_order": {"agree": 1, "disagree": 0}}, "RPBE against r²SCAN": {"on_each_member's_sign": {"agree": 1, "disagree": 0, "too_close_to_tell": 1}, "on_each_pair's_order": {"agree": 1, "disagree": 0}, "mean_difference": -0.135, "mean_absolute_difference_as_percent_of_the_mean_size": 67.5, "mean_absolute_difference_in_changes_between_members_as_percent_of_their_mean_size": 13.6}, "PBEsol against r²SCAN": {"on_each_member's_sign": {"agree": 1, "disagree": 0, "too_close_to_tell": 1}, "on_each_pair's_order": {"agree": 1, "disagree": 0}, "mean_difference": -0.02, "mean_absolute_difference_as_percent_of_the_mean_size": 10.0, "mean_absolute_difference_in_changes_between_members_as_percent_of_their_mean_size": 18.2}}}, {"quantity": "C 1s binding energy from the Fermi level, in eV", "methods_and_checks": ["Plane-wave PAW DFT in VASP 6.6.1, as the difference of total energies with and without a core hole, corrected on a surface for the hole's periodic images. Each functional takes the same structure, which r²SCAN+rVV10 in our DFT code relaxed, mostly from a learned potential's proposal. Each element's binding energies are tied to one measured line, so the functionals' agreement on their size shows little, and it's their changes between members that test them. The runs have a frozen core, and on our test molecules r²SCAN's 2p shifts of Al, Si, P and S were on average 6 to 7% larger than all-electron PySCF's, by up to 0.6 eV, and some metals' were off by as large a share or more. A small shift whose initial- and final-state parts nearly cancel can be off by a larger one. A member with unlike atoms of an element gives the sort that its note names. Unless the quantity names an element, that atom can be of another element from one member to the next, as the one that binds comes first. Outside metals each face has its own zero, its vacuum level, so a change of binding energy between faces includes that of their potentials, and spectra wouldn't show it as it stands. Members can differ in their site and coverage, and their own records have the known errors."], "members": [{"member": "Mo(110), with half a layer of O in threefold hollows (2×1)", "note": "1s of C in Si(OEt)4, bonded to 2 H, O and C; the mean of 2 at 286.85 and 2 at 286.44 in r²SCAN; its own record has a doubt; its sort is unchecked against measurements. With a hole in every cell the work function is under 2 eV, so the species probably draws too many electrons.", "r²SCAN": 286.64, "RPBE": 286.63, "PBEsol": 286.55}, {"member": "Ru(0001), with a quarter layer of O in hcp hollows (2×2)", "note": "1s of C in Si(OEt)4, bonded to 2 H, O and C; its own record has a doubt; its sort is unchecked against measurements. With a hole in every cell the work function is under 2 eV, so the species probably draws too many electrons.", "r²SCAN": 286.37, "RPBE": 286.3, "PBEsol": 286.23}], "agreement": {"margin": 0.1, "all methods": {"on_each_member's_sign": {"agree": 2, "disagree": 0}, "on_each_pair's_order": {"agree": 1, "disagree": 0}}, "RPBE against r²SCAN": {"on_each_member's_sign": {"agree": 2, "disagree": 0}, "on_each_pair's_order": {"agree": 1, "disagree": 0}, "mean_difference": -0.04, "mean_absolute_difference_as_percent_of_the_mean_size": 0.0, "mean_absolute_difference_in_changes_between_members_as_percent_of_their_mean_size": 22.2}, "PBEsol against r²SCAN": {"on_each_member's_sign": {"agree": 2, "disagree": 0}, "on_each_pair's_order": {"agree": 1, "disagree": 0}, "mean_difference": -0.115, "mean_absolute_difference_as_percent_of_the_mean_size": 0.0, "mean_absolute_difference_in_changes_between_members_as_percent_of_their_mean_size": 18.5}}}, {"quantity": "shift from free Si(OEt)4's C bonded to 2 H, O and C, in eV", "methods_and_checks": ["Plane-wave PAW DFT in VASP 6.6.1, as the difference of total energies with and without a core hole, corrected on a surface for the hole's periodic images. Each functional takes the same structure, which r²SCAN+rVV10 in our DFT code relaxed, mostly from a learned potential's proposal. Each element's binding energies are tied to one measured line, so the functionals' agreement on their size shows little, and it's their changes between members that test them. The runs have a frozen core, and on our test molecules r²SCAN's 2p shifts of Al, Si, P and S were on average 6 to 7% larger than all-electron PySCF's, by up to 0.6 eV, and some metals' were off by as large a share or more. A small shift whose initial- and final-state parts nearly cancel can be off by a larger one. A member with unlike atoms of an element gives the sort that its note names. Unless the quantity names an element, that atom can be of another element from one member to the next, as the one that binds comes first. Outside metals each face has its own zero, its vacuum level, so a change of binding energy between faces includes that of their potentials, and spectra wouldn't show it as it stands. Members can differ in their site and coverage, and their own records have the known errors."], "members": [{"member": "Mo(110), with half a layer of O in threefold hollows (2×1)", "note": "1s of C in Si(OEt)4, bonded to 2 H, O and C; the mean of 2 at -0.05 and 2 at -0.46 in r²SCAN; counted from free Si(OEt)4's C bonded to 2 H, O and C; its own record has a doubt; its sort is unchecked against measurements. With a hole in every cell the work function is under 2 eV, so the species probably draws too many electrons.", "r²SCAN": -0.26, "RPBE": -0.35, "PBEsol": -0.28}, {"member": "Ru(0001), with a quarter layer of O in hcp hollows (2×2)", "note": "1s of C in Si(OEt)4, bonded to 2 H, O and C; counted from free Si(OEt)4's C bonded to 2 H, O and C; its own record has a doubt; its sort is unchecked against measurements. With a hole in every cell the work function is under 2 eV, so the species probably draws too many electrons.", "r²SCAN": -0.42, "RPBE": -0.56, "PBEsol": -0.46}], "agreement": {"margin": 0.1, "all methods": {"on_each_member's_sign": {"agree": 2, "disagree": 0}, "on_each_pair's_order": {"agree": 1, "disagree": 0}}, "RPBE against r²SCAN": {"on_each_member's_sign": {"agree": 2, "disagree": 0}, "on_each_pair's_order": {"agree": 1, "disagree": 0}, "mean_difference": -0.115, "mean_absolute_difference_as_percent_of_the_mean_size": 33.8, "mean_absolute_difference_in_changes_between_members_as_percent_of_their_mean_size": 31.3}, "PBEsol against r²SCAN": {"on_each_member's_sign": {"agree": 2, "disagree": 0}, "on_each_pair's_order": {"agree": 1, "disagree": 0}, "mean_difference": -0.03, "mean_absolute_difference_as_percent_of_the_mean_size": 8.8, "mean_absolute_difference_in_changes_between_members_as_percent_of_their_mean_size": 12.5}}}, {"quantity": "shift from free Si(OEt)4's C bonded to 3 H and C, in eV", "methods_and_checks": ["Plane-wave PAW DFT in VASP 6.6.1, as the difference of total energies with and without a core hole, corrected on a surface for the hole's periodic images. Each functional takes the same structure, which r²SCAN+rVV10 in our DFT code relaxed, mostly from a learned potential's proposal. Each element's binding energies are tied to one measured line, so the functionals' agreement on their size shows little, and it's their changes between members that test them. The runs have a frozen core, and on our test molecules r²SCAN's 2p shifts of Al, Si, P and S were on average 6 to 7% larger than all-electron PySCF's, by up to 0.6 eV, and some metals' were off by as large a share or more. A small shift whose initial- and final-state parts nearly cancel can be off by a larger one. A member with unlike atoms of an element gives the sort that its note names. Unless the quantity names an element, that atom can be of another element from one member to the next, as the one that binds comes first. Outside metals each face has its own zero, its vacuum level, so a change of binding energy between faces includes that of their potentials, and spectra wouldn't show it as it stands. Members can differ in their site and coverage, and their own records have the known errors."], "members": [{"member": "Mo(110), with half a layer of O in threefold hollows (2×1)", "note": "1s of C in Si(OEt)4, bonded to 3 H and C; counted from free Si(OEt)4's C bonded to 3 H and C; its own record has a doubt; its sort is unchecked against measurements. With a hole in every cell the work function is under 2 eV, so the species probably draws too many electrons.", "r²SCAN": -0.15, "RPBE": -0.15, "PBEsol": -0.13}, {"member": "Ru(0001), with a quarter layer of O in hcp hollows (2×2)", "note": "1s of C in Si(OEt)4, bonded to 3 H and C; the mean of 1 at -0.37 and 3 at 1.16 in r²SCAN; counted from free Si(OEt)4's C bonded to 3 H and C; its own record has a doubt; its sort is unchecked against measurements. With a hole in every cell the work function is under 2 eV, so the species probably draws too many electrons.", "r²SCAN": 0.78, "RPBE": 0.52, "PBEsol": 0.71}], "agreement": {"margin": 0.1, "all methods": {"on_each_member's_sign": {"agree": 2, "disagree": 0}, "on_each_pair's_order": {"agree": 1, "disagree": 0}}, "RPBE against r²SCAN": {"on_each_member's_sign": {"agree": 2, "disagree": 0}, "on_each_pair's_order": {"agree": 1, "disagree": 0}, "mean_difference": -0.13, "mean_absolute_difference_as_percent_of_the_mean_size": 28.0, "mean_absolute_difference_in_changes_between_members_as_percent_of_their_mean_size": 28.0}, "PBEsol against r²SCAN": {"on_each_member's_sign": {"agree": 2, "disagree": 0}, "on_each_pair's_order": {"agree": 1, "disagree": 0}, "mean_difference": -0.025, "mean_absolute_difference_as_percent_of_the_mean_size": 9.7, "mean_absolute_difference_in_changes_between_members_as_percent_of_their_mean_size": 9.7}}}, {"quantity": "shift from the substrate's own line, of a surface atom that the species has changed, in eV", "methods_and_checks": ["Plane-wave PAW DFT in VASP 6.6.1, as the difference of total energies with and without a core hole, corrected on a surface for the hole's periodic images. Each functional takes the same structure, which r²SCAN+rVV10 in our DFT code relaxed, mostly from a learned potential's proposal. Each element's binding energies are tied to one measured line, so the functionals' agreement on their size shows little, and it's their changes between members that test them. The runs have a frozen core, and on our test molecules r²SCAN's 2p shifts of Al, Si, P and S were on average 6 to 7% larger than all-electron PySCF's, by up to 0.6 eV, and some metals' were off by as large a share or more. A small shift whose initial- and final-state parts nearly cancel can be off by a larger one. A member with unlike atoms of an element gives the sort that its note names. Unless the quantity names an element, that atom can be of another element from one member to the next, as the one that binds comes first. Outside metals each face has its own zero, its vacuum level, so a change of binding energy between faces includes that of their potentials, and spectra wouldn't show it as it stands. Members can differ in their site and coverage, and their own records have the known errors."], "members": [{"member": "Mo(110), with half a layer of O in threefold hollows (2×1)", "note": "3d5/2 of surface Mo bonded to O and 10 Mo, and to O of the species; its sort is unchecked against measurements", "r²SCAN": 0.21, "RPBE": 0.16, "PBEsol": 0.17}, {"member": "Ru(0001), with a quarter layer of O in hcp hollows (2×2)", "note": "3d5/2 of surface Ru bonded to 9 Ru, and to O of the species; its sort is unchecked against measurements", "r²SCAN": -0.4, "RPBE": -0.39, "PBEsol": -0.34}], "agreement": {"margin": 0.1, "all methods": {"on_each_member's_sign": {"agree": 2, "disagree": 0}, "on_each_pair's_order": {"agree": 1, "disagree": 0}}, "RPBE against r²SCAN": {"on_each_member's_sign": {"agree": 2, "disagree": 0}, "on_each_pair's_order": {"agree": 1, "disagree": 0}, "mean_difference": -0.02, "mean_absolute_difference_as_percent_of_the_mean_size": 9.8, "mean_absolute_difference_in_changes_between_members_as_percent_of_their_mean_size": 9.8}, "PBEsol against r²SCAN": {"on_each_member's_sign": {"agree": 2, "disagree": 0}, "on_each_pair's_order": {"agree": 1, "disagree": 0}, "mean_difference": 0.01, "mean_absolute_difference_as_percent_of_the_mean_size": 16.4, "mean_absolute_difference_in_changes_between_members_as_percent_of_their_mean_size": 16.4}}}]}